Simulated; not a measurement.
{"formula": "C10H10AgF6N4PS", "space_group": "P2_12_12", "property": "electric field gradients and quadrupole couplings", "method": {"name": "r²SCAN+rVV10", "program": "dft", "known_error": "In our tests on 74 crystals, 83 quadrupole couplings of various elements lay typically 10% from the measured ones, and within 25% four times in five, though small ones can be far off."}, "notes": ["The gradients are for atoms at rest. Vzz is the tensor's principal value of largest size. A coupling is the size of eQVzz/h, for the isotope's tabulated quadrupole moment Q (Stone, IAEA, INDC(NDS)-0833, 2021). A site's number counts its element's sites in the structure's order.", "Our tests had no ²H, and no ¹⁴N in a molecule. Where water or a CH₃, NH₃ or NH₄ group turns, a measured coupling is an average, and can be far smaller.", "The remaining notes are on the crystal's structure and ground state.", "r²SCAN+rVV10 puts Cu's and Ag's filled d levels too high, so such a compound's gap is typically 0.6 to 1.1 eV too narrow, and can close."], "caution": "Some of these results are doubtful; see the notes after them.", "values": {"sites": {"Ag": {"Vzz_1e21_V_per_m2": -3.83, "asymmetry": 0.86}, "C1": {"Vzz_1e21_V_per_m2": 3.78, "asymmetry": 0.69}, "C2": {"Vzz_1e21_V_per_m2": 2.96, "asymmetry": 0.13}, "C3": {"Vzz_1e21_V_per_m2": 2.23, "asymmetry": 0.57}, "C4": {"Vzz_1e21_V_per_m2": 3.25, "asymmetry": 0.79}, "C5": {"Vzz_1e21_V_per_m2": 3.58, "asymmetry": 0.53}, "P": {"Vzz_1e21_V_per_m2": 0.32, "asymmetry": 0.16}, "N1": {"Vzz_1e21_V_per_m2": -7.21, "asymmetry": 0.24, "Vzz_axis": "at 58° to its shortest bond (to C)", "isotope": "14N", "quadrupole_coupling_size_MHz": 3.56, "highest_NQR_line_MHz": 2.88}, "N2": {"Vzz_1e21_V_per_m2": -7.41, "asymmetry": 0.19, "Vzz_axis": "at 58° to its shortest bond (to C)", "isotope": "14N", "quadrupole_coupling_size_MHz": 3.66, "highest_NQR_line_MHz": 2.92}, "H1": {"Vzz_1e21_V_per_m2": 2.74, "asymmetry": 0.06, "isotope": "2H", "quadrupole_coupling_size_MHz": 0.189, "highest_NQR_line_MHz": 0.145}, "H2": {"Vzz_1e21_V_per_m2": 2.69, "asymmetry": 0.03, "isotope": "2H", "quadrupole_coupling_size_MHz": 0.186, "highest_NQR_line_MHz": 0.141}, "H3": {"Vzz_1e21_V_per_m2": 2.79, "asymmetry": 0.06, "isotope": "2H", "quadrupole_coupling_size_MHz": 0.193, "highest_NQR_line_MHz": 0.148}, "H4": {"Vzz_1e21_V_per_m2": 2.77, "asymmetry": 0.09, "isotope": "2H", "quadrupole_coupling_size_MHz": 0.191, "highest_NQR_line_MHz": 0.148}, "H5": {"Vzz_1e21_V_per_m2": 2.7, "asymmetry": 0.04, "isotope": "2H", "quadrupole_coupling_size_MHz": 0.187, "highest_NQR_line_MHz": 0.142}, "S": {"Vzz_1e21_V_per_m2": -28.6, "asymmetry": 0.57, "isotope": "33S", "quadrupole_coupling_size_MHz": 48.0, "highest_NQR_line_MHz": 25.3}, "F1": {"Vzz_1e21_V_per_m2": 19.0, "asymmetry": 0.02}, "F2": {"Vzz_1e21_V_per_m2": 18.9, "asymmetry": 0.02}, "F3": {"Vzz_1e21_V_per_m2": 19.0, "asymmetry": 0.01}}}, "structure": {"cell": {"a": 7.817, "b": 8.846, "c": 9.827}, "sites": [["Ag", "2a", 0, 0, 0.0075], ["C", "4c", 0.0527, 0.2342, 0.2581], ["C", "4c", 0.1363, 0.3464, 0.3293], ["C", "4c", 0.1619, 0.0685, 0.675], ["C", "4c", 0.1827, 0.3097, 0.0628], ["C", "4c", 0.2444, 0.4421, 0.2569], ["P", "2b", 0, 0.5, 0.7258], ["N", "4c", 0.0749, 0.2155, 0.1236], ["N", "4c", 0.2323, 0.9222, 0.8772], ["H", "4c", 0.0346, 0.843, 0.308], ["H", "4c", 0.1045, 0.1449, 0.7493], ["H", "4c", 0.1177, 0.3599, 0.4377], ["H", "4c", 0.2046, 0.2943, 0.9549], ["H", "4c", 0.2488, 0.1333, 0.6103], ["S", "2a", 0, 0, 0.5577], ["F", "4c", 0.058, 0.6186, 0.8417], ["F", "4c", 0.0594, 0.6181, 0.6092], ["F", "4c", 0.1903, 0.4267, 0.7256]], "relaxed_in": "r²SCAN+rVV10", "starting_structure": "a measured one from the Crystallography Open Database"}, "ground_state": {"method": "r²SCAN+rVV10", "program": "dft", "energy_above_hull_meV_per_atom": 210, "magnetic_order": "none"}, "notes_on_the_results": {"notes": ["By Löwdin's projections, N1's p orbital along the axis of Vzz holds 1.58 electrons, and the two across it 1.18 each on average; N2's p orbital along the axis of Vzz holds 1.59 electrons, and the two across it 1.18 each on average. These counts move charge from anions to cations, so they compare only between sites with like neighbours, and to about 0.03 electron. In our tests such counts followed large changes of a gradient, but not always those of about 10%.", "Where the asymmetry is near 1, Vzz's sign and axis say little."]}, "run_times": {"this_property": ["r²SCAN+rVV10 single point with electric field gradients (66 atoms, 72 k-points): 36 s on 16 vCPUs (AMD EPYC).", "r²SCAN+rVV10 single point (66 atoms, 72 k-points): 50 s on 16 vCPUs (AMD EPYC).", "Together these used 23 vCPU-minutes."]}}